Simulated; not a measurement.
{"property": "XPS core-level shifts at a defect", "host": "wurtzite BeO", "formula": "BeO", "space_group": "P6_3mc", "defect": "a vacancy of Be next to a vacancy of O", "symbol": "v_Be–v_O(0)", "charge": 0, "series": ["Core-level shifts of the host's atoms around native defects in wurtzite BeO"], "method": "Every value is calculated by DFT, and not measured, in the plane-wave PAW program VASP 6.6.1. The cell has 224 sites, on a lattice from r²SCAN in our DFT code, with one mean-value k-point, a cutoff of 410 eV and the PAW files Be_GW and O. The start is the lowest state of this charge in an earlier search of many sites, shapes and spins, in r²SCAN and HSE06. Its relaxation is in the meta-GGA r²SCAN, as a closed shell. That state's bonds, charges and core levels are used to choose at most three atoms, within 5.5 Å of the defect. On that structure, r²SCAN, the screened hybrid HSE06 and the GGA PBEsol give each one's binding energy as the difference of two total energies (ΔSCF), without and with a whole core hole. Its electron leaves the cell, the valence electrons relax, and the atoms and the other core electrons are held. The hole has no spin, and there is no spin–orbit coupling. Such an energy holds a constant of the PAW file, so only its shift is given, from a reference in the same supercell. Our own code aligns each cell with the perfect one by its far atoms' core levels, and takes out the potential of a charged defect's images, as Kumagai and Oba's point charges (Phys. Rev. B 89, 195205) in the crystal's calculated static permittivity. Bader charges are from critic2, with the smooth valence density summed in the whole density's basins, so they can differ from all-electron ones. The warm-ups start from neutral atoms' density, which in a charged cell draws a harmless warning from VASP's mixer (BRMIX).", "definitions": "A positive shift is to a higher binding energy. It's that between two peaks of one sample, with one Fermi level, in the limit of few defects. A defect that moves the Fermi level also moves all the peaks together, which isn't counted. A charged defect's own potential is counted, with no screening by free carriers or by a nearby defect of the other sign. The initial-state part is from the Kohn–Sham core level in the ground state, and the screening part is the rest, which is negative where the electrons screen the hole better than at the reference. The final state is the one that an SCF with a closed shell reached, and there are no satellites, widths or intensities. Few atoms lie beside a dilute defect, so a shift doesn't show that its peak could be seen. A small v is a vacancy.", "lab_check": "This method missed its lab check, whose mark was a mean miss of 25%. On 36 shifts of a host's atom with one or two known bonds changed, r²SCAN's mean miss was 0.63 eV, or 56% of the measured shifts' mean size (59% in HSE06 and 52% in PBEsol). Of the 34 that were measured at 0.3 eV or more, it gave 33 the right sign and 1 almost no shift, but it gave the smaller shift of Si–H in silicon the wrong sign. All are lines of O, C, Si, Ge or As, so no metal's line was checked, and none was measured at a lone defect in a bulk crystal. They are of the same bond at a surface, at an interface or in a film, where its strain, screening and charge differ. Our shift was too large in 13 of the 14 where our defect was charged (mostly O–H), and too small in 15 of the 22 where it was neutral. On 6 shifts between two forms of a guest, mostly in heavily doped or implanted samples, r²SCAN's mean miss was 2.55 eV (89%), with every sign right. Most of that miss is from two shifts in SiO₂ between forms of opposite charge, which it made about 2.5 times too large.", "known_error": "In our tests in r²SCAN, a cell about twice as large moved 35 shifts at 16 charged defects by a mean 0.02 eV (1.5% of their mean size) and at most 0.08, and 12 shifts at 6 neutral ones by a mean 0.04 eV (6%) and at most 0.15, at a deep defect in silicon. A cutoff of 600 eV with harder PAW files for the light elements moved 20 shifts by a mean 0.01 eV (0.7%). Like atoms' core levels in the perfect cells differ by up to 0.04 eV, and mostly by under 0.01, so a shift of under 0.1 eV means little. Searching 61 defects again, with three times the random moves, found a lower state at 7 of their 183 stable charges (4%).", "notes": ["For Be 1s, r²SCAN's initial-state shifts are rough, and so are its screening parts. The whole shifts aren't affected."], "lines": [{"line": "Be 1s", "atom": "Be4", "which": "the Be whose bonds the defect changes most, or one of several such, which is on or near a site of its own, 2.0 Å from the nearest part of the defect", "neighbours_in_r²SCAN": "3 O at 1.54 to 1.56 Å", "Bader_charge_in_r²SCAN_e": 1.71, "against": "the line of Be in the perfect crystal", "shift_eV": {"r²SCAN": 0.89, "HSE06": 0.94, "PBEsol": 0.9}, "agreement_between_methods": "The three methods agree on the sign. They span 0.05 eV, or 5% of their mean size.", "alignment_and_images_included_in_r²SCAN_eV": -0.11, "reference_sites_in_r²SCAN": [{"neighbours": "4 O at 1.64 to 1.65 Å", "Bader_charge_e": 1.72}]}, {"line": "O 1s", "atom": "O2", "which": "the O whose bonds the defect changes most, or one of several such, which is on or near a site of its own, 1.8 Å from the nearest part of the defect", "neighbours_in_r²SCAN": "3 Be at 1.54 to 1.56 Å", "Bader_charge_in_r²SCAN_e": -1.69, "against": "the line of O in the perfect crystal", "shift_eV": {"r²SCAN": -1.73, "HSE06": -1.75, "PBEsol": -1.7}, "agreement_between_methods": "The three methods agree on the sign. They span 0.05 eV, or 3% of their mean size.", "parts_in_r²SCAN_eV": {"initial_state": -1.8, "screening": 0.07}, "alignment_and_images_included_in_r²SCAN_eV": -0.11, "reference_sites_in_r²SCAN": [{"neighbours": "4 Be at 1.64 to 1.65 Å", "Bader_charge_e": -1.72}]}, {"line": "Be 1s", "atom": "Be10", "which": "of the Be at and around the defect, the one with the largest initial-state shift, which is on or near a site of its own, 2.6 Å from the nearest part of the defect", "neighbours_in_r²SCAN": "4 O at 1.56 to 1.70 Å", "Bader_charge_in_r²SCAN_e": 1.72, "against": "the line of Be in the perfect crystal", "shift_eV": {"r²SCAN": -0.71, "HSE06": -0.71, "PBEsol": -0.68}, "agreement_between_methods": "The three methods agree on the sign. They span 0.03 eV, or 4% of their mean size.", "parts_in_r²SCAN_eV": {"screening": 0.0}, "alignment_and_images_included_in_r²SCAN_eV": -0.11, "reference_sites_in_r²SCAN": [{"neighbours": "4 O at 1.64 to 1.65 Å", "Bader_charge_e": 1.72}]}], "structure_in_r²SCAN": {"shape": "A 4-fold site of O is empty. A 4-fold site of Be is empty. The two empty sites are 1.64 Å apart.", "largest_force_eV_per_Å": 0.03, "nearest_and_most_shifted_atoms": {"columns": "atom, x, y and z (Å from the defect's middle), Bader charge (e), and initial-state shift (eV; Be 1s and O 1s) from its own site in the perfect crystal, or for one of the defect's own atoms from its reference", "rows": ["O1 1.474 1.606 -0.319 -1.69 -1.79", "O2 -1.473 1.605 -0.320 -1.69 -1.80", "O3 0.000 0.755 2.060 -1.69 -1.68", "Be4 1.658 -1.704 0.398 +1.71 +0.65", "Be5 -1.658 -1.704 0.398 +1.71 +0.65", "Be6 0.000 -0.747 -2.430 +1.71 +0.56", "Be7 1.305 1.530 2.418 +1.72 -0.64", "Be8 -1.305 1.530 2.418 +1.72 -0.64", "Be9 1.332 3.048 0.254 +1.72 -0.71", "Be10 -1.333 3.048 0.254 +1.72 -0.71", "Be11 1.358 1.563 -1.860 +1.72 -0.58", "Be12 -1.358 1.563 -1.861 +1.72 -0.58", "Be13 0.000 -0.727 2.451 +1.72 -0.32", "Be14 2.661 0.819 0.268 +1.72 -0.56", "Be15 -2.661 0.819 0.268 +1.72 -0.57", "O16 -1.340 -3.081 -0.264 -1.73 +0.66", "O17 1.342 -3.081 -0.264 -1.73 +0.66"]}, "primitive_cell_Å": ["2.6907 0.0000 0.0000", "-1.3454 2.3303 0.0000", "0.0000 0.0000 4.3706"], "supercell_matrix": [[-3, -5, 1], [-5, -3, -1], [4, 1, -2]], "nearest_image_Å": 12.5}, "run_times": ["r²SCAN relaxation in VASP, with core levels and a triplet's single point (222 atoms): 1,167 s on 16 vCPUs (AMD EPYC).", "r²SCAN relaxation of the perfect cell in VASP, with core levels (224 atoms): 248 s on 16 vCPUs (AMD EPYC).", "r²SCAN single point in VASP, and its Bader charges in critic2, 2 runs (222 to 224 atoms): 191 to 473 s each on 16 vCPUs (AMD EPYC).", "r²SCAN single points without a core hole and with each, in VASP, from a semilocal warm-up, 3 runs (222 to 224 atoms): 400 to 799 s each on 16 vCPUs (AMD EPYC).", "HSE06 single point without a core hole, in VASP, from a semilocal warm-up, 2 runs (222 to 224 atoms): 876 to 1,113 s each on 16 vCPUs (AMD EPYC, Intel Xeon).", "HSE06 single point with a core hole, in VASP, from a semilocal warm-up, 5 runs (222 to 224 atoms): 675 to 980 s each on 16 vCPUs (AMD EPYC).", "PBEsol single points without a core hole and with each, in VASP, from a semilocal warm-up, 3 runs (222 to 224 atoms): 211 to 446 s each on 16 vCPUs (AMD EPYC).", "PBEsol single point without a core hole, in VASP, from a semilocal warm-up (224 atoms): 63 s on 16 vCPUs (AMD EPYC)."]}